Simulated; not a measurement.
{"material": "amorphous Ge₃₁As₁₉Se₅₀", "nominal_atomic_percent": {"As": 19.0, "Ge": 31.0, "Se": 50.0}, "how_its_cells_were_made": "A learned potential (a NEP) cooled 6 melts of about 100 atoms (starting temperature 1200 K) at 0.7 K/ps, under 0.3 GPa, and another, PET-MAD, annealed them. VASP, in r²SCAN+rVV10 without spin, then relaxed each glass's atoms and volume at 0 K. The melts were cooled under a load, which was chosen to bring six trial glasses near their measured densities. So fast a quench leaves more disorder than a real glass has, and the composition may really crystallise or unmix.", "cell": "Number 5 of 6. One cell's values scatter about the glass's.", "atoms_in_the_cell": {"As": 18, "Ge": 30, "Se": 48}, "structure": {"method": "A learned potential's quench, last relaxed in r²SCAN+rVV10 by our DFT code.", "cubic_cell_side_angstrom": 13.94, "positions_angstrom": {"As": [[9.6, 1.15, 5.95], [3.43, 8.27, 2.22], [2.14, 8.45, 6.02], [7.91, 7.03, 9.77], [6.48, 10.28, 11.66], [9.82, 11.58, 6.65], [8.4, 13.04, 5.17], [4.21, 10.32, 10.71], [2.27, 12.95, 9.24], [13.74, 10.23, 10.12], [7.55, 1.67, 8.25], [7.91, 9.98, 6.83], [0.78, 8.09, 9.73], [6.81, 5.5, 8.15], [6.52, 7.79, 11.69], [3.17, 12.45, 11.51], [2.91, 8.83, 12.19], [0.15, 7.72, 12.03]], "Ge": [[1.94, 3.9, 9.36], [4.36, 11.24, 6.98], [0.16, 11.16, 5.12], [6.89, 13.54, 7.05], [6.28, 10.73, 0.16], [13.77, 3.36, 4.98], [13.63, 4.06, 11.43], [8.17, 1.94, 12.24], [0.55, 0.48, 10.17], [1.3, 10.72, 12.07], [1.9, 5.28, 2.8], [11.59, 1.03, 11.01], [2.95, 9.96, 0.5], [7.03, 6.95, 1.01], [4.4, 4.63, 2.28], [4.1, 2.18, 2.98], [10.68, 10.45, 4.62], [9.76, 5.22, 10.51], [7.11, 0.44, 0.74], [10.06, 6.94, 3.14], [4.06, 4.23, 5.69], [3.71, 0.84, 8.3], [11.68, 9.65, 11.41], [10.01, 9.58, 0.94], [4.41, 5.93, 7.63], [3.24, 9.78, 4.17], [10.0, 6.03, 6.73], [11.91, 13.7, 3.56], [9.15, 8.85, 8.64], [0.87, 1.7, 2.29]], "Se": [[0.8, 10.92, 0.49], [4.09, 8.35, 7.44], [12.77, 9.4, 4.27], [9.37, 0.26, 10.94], [11.62, 3.11, 12.24], [6.35, 9.06, 1.92], [5.34, 10.67, 4.81], [4.99, 5.96, 4.17], [0.67, 5.52, 12.95], [8.1, 12.23, 0.44], [11.4, 10.9, 13.37], [10.16, 4.19, 8.16], [12.63, 1.18, 8.87], [9.03, 1.88, 0.51], [9.73, 10.43, 10.27], [8.22, 5.56, 2.51], [1.6, 2.43, 11.32], [11.11, 7.92, 7.7], [2.07, 2.44, 7.51], [1.36, 1.4, 4.55], [5.46, 2.16, 9.29], [6.1, 0.77, 2.82], [10.7, 1.79, 3.9], [3.64, 5.4, 9.9], [1.95, 11.77, 3.73], [1.1, 7.48, 2.29], [6.02, 0.98, 12.63], [4.34, 11.9, 0.75], [1.71, 5.13, 5.26], [13.68, 4.81, 9.2], [9.0, 8.83, 4.15], [11.37, 7.52, 1.29], [7.69, 3.98, 11.24], [10.43, 12.0, 2.78], [12.79, 13.08, 5.7], [5.21, 5.68, 0.21], [6.63, 11.47, 8.34], [2.78, 1.63, 0.95], [7.57, 2.51, 5.93], [1.06, 10.32, 7.13], [8.47, 7.57, 13.13], [11.2, 5.54, 4.72], [13.15, 0.14, 1.59], [7.72, 6.58, 6.24], [13.74, 3.91, 2.42], [13.25, 13.56, 12.02], [4.6, 13.88, 6.25], [11.66, 7.31, 11.75]]}}, "density": {"method": "The volume that VASP's r²SCAN+rVV10 gave after the learned potential's quench.", "known_error": "It was about 4% under the measured density in 32 chalcogenide glasses and films.", "g_per_cm3": 4.49}, "thermal_conductivity": {"method": "Calculated by the harmonic theory of Allen and Feldman, in r²SCAN+rVV10 without spin, by our plane-wave PAW DFT code. That relaxed the cell's atoms again at its volume, to 0.003 eV/Å, and found its force constants by perturbation theory, at 300 eV and Γ. They were interpolated to 4×4×4 wavevectors, with the long-ranged forces of the Born charges. A mode's diffusivity sums its couplings to the others by the heat flux, and we gave that sum's delta function a Gaussian's standard deviation of 0.44 meV, which is four spacings of the lower half of the modes. The modes have Bose–Einstein statistics, and the structure is frozen at every temperature. Anharmonicity, the long free paths of sound waves, any electrons' heat and a film's interfaces are left out.", "known_error": "It usually reads low, and it failed its check on changes. For about 35 chalcogenide glasses and films at room temperature, it gave a median of about 0.75 of the measured value, and 0.6 to 1.15 for eight in ten. Most bulk selenides read about 0.7, as did Ge₂Sb₂Te₅, the best-measured film, while one laboratory's films and two Te-rich glasses mostly read high. It followed the changes among bulk Ge–Ga–Se glasses, but among like tellurides it did worse than assuming none. Other temperatures are unchecked, and many such glasses soften or crystallise below 600 K.", "at_300_k_w_per_m_k": 0.174, "along_x_y_and_z_at_300_k_w_per_m_k": [0.196, 0.164, 0.163], "by_temperature_w_per_m_k": {"100 K": 0.154, "150 K": 0.165, "200 K": 0.17, "250 K": 0.173, "300 K": 0.174, "400 K": 0.176, "500 K": 0.176, "600 K": 0.177}}, "dielectric_response": {"method": "Perturbation theory in r²SCAN+rVV10 by our DFT code, on one shifted k-point, with the ions' part from the harmonic modes at Γ. One soft mode can dominate that part in a cell.", "known_error": "These weren't checked against measurements, and defect levels in a quenched cell's gap can inflate them. In 99 chalcogenide cells the electronic constant was a median 6% above that of a method in VASP, and the static one 9%. In this cell, the program warned that the k-points may be too few for this response.", "electronic_dielectric_constant": 8.99, "static_dielectric_constant": 12.7, "mean_born_charges_e": {"As": 0.3, "Ge": 2.19, "Se": -1.48}}, "run_times": ["r²SCAN+rVV10 relaxation, perturbation theory with a field and Allen–Feldman sums in our DFT code (96 atoms): 904 s on 16 vCPUs (AMD EPYC)."]}